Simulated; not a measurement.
{"formula": "ZrMnGa2", "space_group": "P4/mmm", "property": "electric field gradients and quadrupole couplings", "method": {"name": "r²SCAN", "program": "dft", "known_error": "In our tests on 74 crystals, none a known magnet or with a U, 83 quadrupole couplings lay typically 10% from the measured ones, but small ones can be far off, and in four salts with nearly degenerate d orbitals Fe's Mössbauer splittings were mostly 1.6 to 3 times too large."}, "notes": ["The gradients are for atoms at rest. Vzz is the tensor's principal value of largest size. A coupling is the size of eQVzz/h, for the isotope's tabulated quadrupole moment Q (Stone, IAEA, INDC(NDS)-0833, 2021).", "The remaining notes are on the crystal's structure and ground state.", "r²SCAN can give a metal moments that are too large, or that the real one lacks, and can choose the wrong order."], "caution": "Some of these results are doubtful; see the notes after them.", "structure": {"cell": {"a": 4.134, "c": 3.949}, "sites": [["Zr", "1a", 0, 0, 0], ["Mn", "1c", 0.5, 0.5, 0], ["Ga", "2e", 0, 0.5, 0.5]], "relaxed_in": "r²SCAN", "starting_structure": "a calculated one from the Alexandria database"}, "values": {"sites": {"Zr": {"Vzz_1e21_V_per_m2": 2.44, "asymmetry": 0.37, "isotope": "91Zr", "quadrupole_coupling_size_MHz": 10.4, "highest_NQR_line_MHz": 3.04}, "Mn": {"Vzz_1e21_V_per_m2": 5.78, "asymmetry": 0.1, "isotope": "55Mn", "quadrupole_coupling_size_MHz": 46.1, "highest_NQR_line_MHz": 13.8}, "Ga": {"Vzz_1e21_V_per_m2": 7.88, "asymmetry": 0.8, "Vzz_axis": "at right angles to c", "isotope": "69Ga", "quadrupole_coupling_size_MHz": 32.6, "highest_NQR_line_MHz": 18.0}}}, "ground_state": {"method": "r²SCAN", "program": "dft", "energy_above_hull_meV_per_atom": 55, "magnetic_order": "antiferromagnetic"}, "notes_on_the_results": {"notes": ["By Löwdin's projections, Ga's p orbital along the axis of Vzz holds 0.71 electrons, and the two across it 0.87 each on average. These counts move charge from anions to cations, so they compare only between sites with like neighbours, and to about 0.03 electron. In our tests an imbalance of under 0.2 electron followed the gradient poorly.", "At Zr and Mn, a coarser mesh of k-points may change the gradient by up to a quarter, or by 0.04 × 10²¹ V/m² where it is small.", "The gradients are those of the magnetic state, whose order, uneven filling of the orbitals or slight distortion can give a site a gradient or an asymmetry that the structure's symmetry forbids. Where it makes a site's atoms differ, the largest is given. Vzz runs from +7.59 to +7.88 at Ga. An NQR line leaves out the hyperfine field of that order, which would split it.", "Where the asymmetry is near 1, Vzz's sign and axis say little.", "The remaining notes are on the crystal's structure and ground state.", "In its magnetic order, a distortion strains the crystal by up to 0.2%, which is averaged out in the structure that is given."]}, "run_times": {"this_property": ["r²SCAN single point with electric field gradients, 2 runs (8 atoms, spin-polarised): 35 s (1,440 k-points) and 55 s (2,940 k-points) on 16 vCPUs (AMD EPYC).", "r²SCAN single point (8 atoms, 1,536 k-points, spin-polarised): 55 s on 16 vCPUs (AMD EPYC).", "Together these used 39 vCPU-minutes."]}}